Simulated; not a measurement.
{"formula": "YSc2As3", "space_group": "P-3m1", "property": "electric field gradients and quadrupole couplings", "method": {"name": "r²SCAN", "program": "dft", "known_error": "In our tests on 74 crystals, 83 quadrupole couplings of various elements lay typically 10% from the measured ones, and within 25% four times in five, though small ones can be far off."}, "caution": "Some of these results are doubtful; see the notes after them.", "structure": {"cell": {"a": 3.958, "c": 9.682}, "sites": [["Y", "1a", 0, 0, 0], ["Sc", "2d", "1/3", "2/3", 0.3393], ["As", "1b", 0, 0, 0.5], ["As", "2d", "1/3", "2/3", 0.82]], "relaxed_in": "r²SCAN", "starting_structure": "a calculated one from the Open Quantum Materials Database"}, "values": {"sites": null}, "ground_state": {"method": "r²SCAN", "program": "dft", "energy_above_hull_meV_per_atom": 16, "magnetic_order": "none"}, "notes_on_the_results": {"notes": ["The gradients are for atoms at rest. Vzz is the tensor's principal value of largest size, in 10²¹ V/m², and η its asymmetry. C_Q is the size of eQVzz/h, for ⁷⁵As, which has spin 3/2 and Q = +311 mb (Stone, IAEA, INDC(NDS)-0833, 2021). A site's number counts its element's sites in the structure's order. None is given as a value, since a gradient at As didn't settle.", "The gradient at As1 didn't settle, since its Vzz of about −0.08 changes by 0.05 on a coarser mesh of k-points.", "At As2, Vzz = +0.30 along c and η = 0, so ⁷⁵As has C_Q = 2.23 MHz and its NQR line at 1.12 MHz. A coarser mesh of k-points changes it by 15%.", "By Löwdin's projections, As2's p orbital along the axis of Vzz holds 1.37 electrons, and the two across it 1.37 each on average. These counts move charge from anions to cations, so they compare only between sites with like neighbours, and to about 0.03 electron. In our tests an imbalance of under 0.2 electron followed the gradient poorly.", "Vzz at other sites: Y +0.05, Sc +0.02.", "At another element's site that isn't called unsure, a coarser mesh of k-points may change the gradient by up to a quarter, or by 0.04 × 10²¹ V/m² where it is small."]}, "run_times": {"this_property": ["r²SCAN single point with electric field gradients (6 atoms, 3,087 k-points): 10 s on 16 vCPUs (AMD EPYC).", "r²SCAN single point with electric field gradients (6 atoms, 1,792 k-points): 25 s on 4 vCPUs (AMD EPYC).", "r²SCAN single point (6 atoms, 845 k-points): 16 s on 4 vCPUs (AMD EPYC).", "Together these used 5.4 vCPU-minutes."]}}